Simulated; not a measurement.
{"formula": "PdInTeO6", "space_group": "P4_2nm", "property": "lattice thermal conductivity", "of": {"temperature_K": 300}, "method": {"name": "harmonic phonons by finite displacements in r²SCAN", "program": "Our DFT code for the forces and phonopy 4.13 for the interpolation, with our own scripts for the force constants and sums", "known_error": "In our tests of r²SCAN, 11 of 136 crystals with a measured structure had an imaginary mode, and in 7 crystals whose lowest mode was at 20i to 73i cm⁻¹, VASP's lay within 9 cm⁻¹ of it."}, "notes": ["The electrons are smeared by 0.15 eV, which weakens any anomaly that comes from the Fermi surface.", "The k-points can move a metal's low modes far: in our tests a denser mesh raised one by half in one metal, and made a large imaginary one real in another.", "The spectrum is that of this magnetic state, and weak moments that the real metal lacks could hide an instability.", "The values leave out spin–orbit coupling.", "The remaining notes are on the crystal's structure and ground state.", "Without a U, r²SCAN can turn an insulating oxide or halide with moments into a metal.", "r²SCAN can give a metal moments that are too large, or that the real one lacks, and can choose the wrong order."], "caution": "Some of these results are doubtful; see the notes after them.", "structure": {"cell": {"a": 4.741, "c": 9.567}, "sites": [["Pd", "2a", 0, 0, 0], ["In", "2a", 0, 0, 0.331], ["Te", "2a", 0, 0, 0.6648], ["O", "4c", 0.1842, 0.1842, 0.8212], ["O", "4c", 0.1908, 0.1908, 0.5113], ["O", "4c", 0.2097, 0.2097, 0.1639]], "relaxed_in": "r²SCAN", "starting_structure": "a calculated one from the Alexandria database"}, "values": {"conductivity_W_per_m_K": null}, "ground_state": {"method": "r²SCAN", "program": "our DFT code", "energy_above_hull_meV_per_atom": 66, "magnetic_order": "ferromagnetic", "kind_of_order_is_decided_in_this_method": false}, "notes_on_the_results": {"notes": ["No conductivity was calculated, since the Boltzmann equation needs every phonon to be real.", "The imaginary modes weren't calculated again with more k-points, although too few can make one where the bands are steep.", "There are imaginary modes at 6 of the 6 wavevectors that were calculated. The lowest calculated mode is 447i cm⁻¹ at R. It has 93% of its kinetic energy on O. O moves furthest. So in r²SCAN the crystal would distort at 0 K, but that functional can invent such a mode in a magnetic metal. In our test it gave a stable ferromagnet (hcp Co) a mode of about 250i cm⁻¹ in two codes, where PBEsol has a real one at 266 cm⁻¹.", "The remaining notes are on the crystal's structure and ground state.", "The magnetic order is undecided, since the lowest states are too close to rank with confidence."]}, "run_times": {"this_property": ["Our DFT code, r²SCAN single point, 74 runs (spin-polarised): from 24 s (18 atoms, 256 k-points) to 4.5 min (36 atoms, 128 k-points) on 16 vCPUs, summing to 2.3 h.", "phonopy, phonon spectrum and thermal properties from given force constants (18 atoms): 3 s on 4 vCPUs (AMD EPYC).", "phonopy, phonon density of states from given force constants (18 atoms): 2 s on 4 vCPUs (AMD EPYC).", "Together these used 36 vCPU-hours."]}}